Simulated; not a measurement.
{"formula": "NbVO4", "space_group": "P2/c", "property": "effective masses", "method": {"name": "r²SCAN+U without spin–orbit coupling or phonons, as the bare bands' conductivity masses, averaged over each edge's carriers at 300 K", "program": "The DFT code and BoltzTraP2 26.3.1"}, "notes": ["A carrier's mass is the harmonic mean over directions.", "The distance to the next band is the least at one k-point, among the states within 0.1 eV of the edge.", "The moments are held in their order, which a real crystal may have lost at 300 K. Another order, even of nearly the same energy, can halve or double a heavy mass.", "These masses can depend strongly on the U, and with the same U two codes differed by a quarter in one of our tests. Real carriers in such a crystal may hop as small polarons, which are left out.", "The remaining notes are on the crystal's structure and ground state.", "In our tests on oxides, the gap in r²SCAN with a U missed measured ones by 0.5 eV on average, and was about as often too wide as too narrow.", "r²SCAN+U can choose the wrong magnetic order, or give one to a crystal that really has none."], "caution": "Some of these results are doubtful; see the notes after them.", "values": {"electron_mass_mₑ": 4.0, "electron_masses_by_direction_mₑ": {"along b": 2.0, "at 3° from [101]": 5.5, "at 2° from [10−1]": 12}, "electron_density_of_states_mass_mₑ": 6.2, "effective_density_of_conduction_states_at_300_K_per_cm3": 3.9e+20, "distance_to_the_next_conduction_band_of_its_spin_eV": 0.0, "hole_mass_mₑ": 6.6, "hole_masses_by_direction_mₑ": {"at 9° from c": 4.5, "along b": 7.2, "at 9° from the normal to the bc plane": 11}, "hole_density_of_states_mass_mₑ": 7.6, "effective_density_of_valence_states_at_300_K_per_cm3": 5.3e+20, "distance_to_the_next_valence_band_of_its_spin_eV": 0.0}, "structure": {"cell": {"a": 4.655, "b": 5.588, "c": 5.044, "beta": 91.82}, "sites": [["Nb", "2e", 0, 0.1814, 0.25], ["V", "2f", 0.5, 0.6566, 0.25], ["O", "4g", 0.2245, 0.1164, 0.5816], ["O", "4g", 0.2696, 0.3831, 0.0891]], "relaxed_in": "r²SCAN+U (U = 1 eV on V)", "starting_structure": "a calculated one from the Open Quantum Materials Database"}, "ground_state": {"method": "r²SCAN+U", "program": "dft", "energy_above_hull_meV_per_atom": 0, "magnetic_order": "antiferromagnetic"}, "notes_on_the_results": {"notes": ["The gap of these bands, 1.44 eV, is well under HSE06's, 2.84, but HSE06 can overstate the gaps of such compounds, so either may be the nearer.", "The magnetic cell is twice as large as the crystal's primitive cell. That folds the bands, so the next band can be the same one, brought from another wavevector."], "on_the_method": {"known_error": "We have no test on magnets or on bands as narrow as its electrons' and holes', whose masses depend strongly on the functional and the U, and whose real carriers often hop as small polarons."}}, "run_times": {"this_property": ["r²SCAN+U single point with band energies, 6 runs (24 atoms, 150 k-points, spin-polarised): from 19 s (bands at 2 k-points) to 63 s (bands at 320 k-points) on 16 vCPUs (AMD EPYC), summing to 4.5 min.", "BoltzTraP2, band interpolation and Boltzmann transport (24 atoms, 14 bands, 583 irreducible k-points): 8 s on 4 vCPUs (AMD EPYC).", "Together these used 73 vCPU-minutes."]}}